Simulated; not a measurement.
{"formula": "C2PCl9", "space_group": "R-3m", "property": "band gap", "method": {"name": "HSE06, without phonons or spin–orbit coupling, but for the values that name the coupling", "program": "dft", "known_error": "In our tests on crystals of molecules or rare-gas atoms, HSE06's gap was 2 to 4.6 eV narrower than our G₀W₀'s and 3.8 narrower than one measured band gap, though 0.3 above one edge of absorption."}, "notes": ["HSE06's band edges were sought on its k-mesh, at points where the ground state's bands lie at or near their edges, and where its own levels pointed to a narrower gap. So a place that symmetry doesn't fix is usually taken from those bands, and is only rough.", "Coordinates of k are in the reciprocal axes of the conventional cell."], "structure": {"cell": {"a": 10.293, "c": 17.363}, "sites": [["C", "6c", 0, 0, 0.127], ["C", "6c", 0, 0, 0.3595], ["P", "6c", 0, 0, 0.2429], ["Cl", "18h", 0.0936, 0.9064, 0.6056], ["Cl", "18h", 0.0936, 0.9064, 0.9073], ["Cl", "18h", 0.1147, 0.8853, 0.2432]], "relaxed_in": "r²SCAN+rVV10", "starting_structure": "a calculated one from the Materials Cloud three-dimensional crystals database, as copied in the data set Massive Atomic Diversity"}, "values": {"band_gap_eV": 4.7, "gap_type": "indirect", "valence_top_at": "near k = (0.32, 0.25, 0.07)", "conduction_bottom_at": "near k = (0, 0, 1.3)", "least_direct_gap_eV": 4.77, "least_direct_gap_at": "near k = (0, 0, 1.3)", "band_gap_with_spin_orbit_eV": 4.7}, "ground_state": {"method": "r²SCAN+rVV10", "program": "dft", "energy_above_hull_meV_per_atom": 136, "band_gap_eV": 3.87, "magnetic_order": "none"}, "notes_on_the_results": {"notes": ["Spin–orbit coupling doesn't change the gap in r²SCAN on this structure, and so is taken not to change HSE06's."]}, "run_times": {"this_property": ["HSE06 single point with band energies (24 atoms, 3×3×3 k-mesh, bands at 5 k-points): 39 s on 16 vCPUs (AMD EPYC).", "r²SCAN single point, 2 runs (24 atoms): 11 s (3×3×3 k-mesh) and 19 s (80 k-points) on 4 vCPUs (AMD EPYC).", "r²SCAN single point with band energies, 3 runs (24 atoms, 3×3×3 k-mesh): from 9 s (bands at 36 k-points) to 11 s (bands at 33 k-points) on 16 vCPUs (AMD EPYC), summing to 29 s.", "r²SCAN+SOC single point with band energies (24 atoms, 3×3×3 k-mesh, with a search for the band edges over many further k-points): 13 s on 16 vCPUs (AMD EPYC).", "Together these used 24 vCPU-minutes.", "Of these, the runs added for a study of the band edges with spin–orbit coupling (methods run: r²SCAN, r²SCAN+SOC) used 13 vCPU-minutes.", "A calculation may also rest on runs that weren't added for it."]}}